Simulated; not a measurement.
{"formula": "ZrCoBN", "space_group": "P4/nmm", "property": "relaxed structure and formation energy", "method": {"name": "r²SCAN", "program": "dft", "known_error": "On compounds other than oxides and halides in our tests, it missed measured formation enthalpies by 0.06 eV per atom and volumes by 1.6% on average. Its competing phases and elements may have used any of our builds. Put on one zero, their energies agreed within 0.13 meV per atom in nine of ten, but about one magnetic run in fifty ended in another state."}, "notes": ["A learned potential took the relaxation's first steps, and DFT finished it. No distortion of lower symmetry was looked for, except any that an order of spins or orbitals brings, so the crystal may be unstable against one.", "The hull is built from a list of measured and predicted phases of these elements, in the same method. Most of those were relaxed by a learned potential and then loosely by DFT, which in a few left the potential's cell as it was.", "In our tests the cohesive energies of 22 transition metals missed by 0.4 eV per atom on average, and a compound carries its elements' errors in proportion.", "The states at the Fermi level are averaged over about 0.1 eV.", "Our list of phases has no other structure of this formula, so none was compared.", "r²SCAN puts the magnetic metals Cr, Fe and Co too low in energy beside many of their compounds, so this crystal's energy above the hull may be too high."], "structure": {"origin_choice": 2, "cell": {"a": 3.355, "c": 7.178}, "sites": [["Zr", "2c", 0.25, 0.25, 0.32], ["Co", "2a", 0.75, 0.25, 0], ["B", "2c", 0.25, 0.25, 0.843], ["N", "2c", 0.25, 0.25, 0.6319]], "relaxed_in": "r²SCAN", "before_relaxation": {"source": "a calculated one from the Alexandria database", "space_group": "P4/nmm", "origin_choice": 2, "cell": {"a": 3.379, "c": 7.234}, "sites": [["Zr", "2c", 0.25, 0.25, 0.3203], ["Co", "2a", 0.75, 0.25, 0], ["B", "2c", 0.25, 0.25, 0.8421], ["N", "2c", 0.25, 0.25, 0.6324]]}}, "values": {"formation_energy_eV_per_atom": -1.069, "energy_above_hull_meV_per_atom": 78, "cohesive_energy_eV_per_atom": 6.42, "band_gap_eV": 0.0, "states_at_fermi_level_per_eV_per_atom": 0.57, "unenhanced_sommerfeld_coefficient_mJ_per_K2_per_mol_of_atoms": 1.34, "density_g_per_cm3": 7.19, "volume_Å3_per_atom": 10.1, "magnetic_order": "none", "dimensions_of_bonding": 3, "is_polar": false, "nearest_neighbours_Å": {"B–N": 1.52, "Co–B": 2.02, "Zr–N": 2.24}, "neighbours": {"Zr": "5 N (1 at 2.24 and 4 at 2.40 Å), 4 B at 2.64 Å, 4 Co at 2.84 Å and 8 Zr (4 at 3.35 and 4 at 3.51 Å) [1 more B at 3.42 Å]", "Co": "4 B at 2.02 Å, 4 Co at 2.37 Å and 4 Zr at 2.84 Å [CoB₄ tetrahedron]", "B": "1 N at 1.52 Å, 4 Co at 2.02 Å and 4 Zr at 2.64 Å", "N": "1 B at 1.52 Å and 5 Zr (1 at 2.24 and 4 at 2.40 Å)"}, "lowest_mixture_of_other_formulas": [{"formula": "ZrN", "space_group": "P6_3/mmc", "share_of_atoms": 0.333, "formation_energy_eV_per_atom": -1.953, "structure_is_from": "our own calculations"}, {"formula": "ZrB2", "space_group": "P6/mmm", "share_of_atoms": 0.25, "formation_energy_eV_per_atom": -1.063, "structure_is_from": "the Materials Project"}, {"formula": "Co", "share_of_atoms": 0.25}, {"formula": "BN", "space_group": "P6_3/mmc", "share_of_atoms": 0.167, "formation_energy_eV_per_atom": -1.379, "structure_is_from": "the Materials Project"}], "energy_above_that_mixture_meV_per_atom": 78}, "notes_on_the_results": {"notes": ["Through its 5 N, Zr shares edges with 8 Zr, and corners with 4 Zr (Zr–N–Zr 163°). That count leaves out Co and B.", "The formation energy is relative to ω-Zr (lower in r²SCAN than its usual form), ferromagnetic fcc Co (lower in r²SCAN than its usual form), α-rhombohedral B and N₂ molecules.", "The ZrN in the mixture lies 16 meV per atom below a measured form, which is in space group Fm-3m (COD 1538058).", "Weak moments appear on a coarse mesh of k-points, but not on the finest."]}, "run_times": {"relaxation_and_ground_state": ["The learned potential PET-OMat, first guess at the structure, which DFT may not use (8 atoms): 7 s on 4 vCPUs (Intel Xeon).", "r²SCAN single point, 10 runs: from 5 s (8 atoms, 128 k-points, spin-polarised) to 21 s (8 atoms, 1,152 k-points, spin-polarised) on 4 vCPUs (AMD EPYC), summing to 2.3 min.", "r²SCAN single point, 6 runs (16 atoms, spin-polarised): from 12 s (288 k-points, light settings) to 42 s (576 k-points) on 16 vCPUs (AMD EPYC), summing to 2.2 min.", "r²SCAN relaxation, 3 runs (8 atoms): from 9 s (1,152 k-points, 5 steps) to 11 s (486 k-points, spin-polarised, 7 steps) on 16 vCPUs (AMD EPYC), summing to 31 s.", "r²SCAN single point with band energies (8 atoms, 576 k-points, bands at 234 k-points): 13 s on 4 vCPUs (AMD EPYC).", "Together these used 55 vCPU-minutes."]}}